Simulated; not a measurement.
{"formula": "Y4Te3Se2S2", "space_group": "C2/m", "property": "relaxed structure and formation energy", "method": {"name": "r²SCAN+rVV10", "program": "dft", "known_error": "On compounds with a large volume per atom in our tests, it missed measured formation enthalpies by 0.06 eV per atom and volumes by 1.7% on average. Its competing phases and elements may have used any of our builds. Put on one zero, their energies agreed within 0.13 meV per atom in nine of ten, but about one magnetic run in fifty ended in another state."}, "notes": ["A learned potential took the relaxation's first steps, and DFT finished it. No distortion of lower symmetry was looked for, except any that an order of spins or orbitals brings, so the crystal may be unstable against one.", "The values with spin–orbit coupling rest on a further run, with no atom moved. All the others leave it out.", "The hull is built from a list of measured and predicted phases of these elements, in the same method. Most of those were relaxed by a learned potential and then loosely by DFT, which in a few left the potential's cell as it was.", "In our tests the cohesive energies of 22 transition metals missed by 0.4 eV per atom on average, and a compound carries its elements' errors in proportion.", "A label such as Te1 counts that element's sites, in the structure's order.", "Our list of phases has no other structure of this formula, so none was compared.", "The gap in r²SCAN+rVV10 is typically 20 to 30% too narrow, by our tests."], "structure": {"cell": {"a": 6.864, "b": 13.905, "c": 6.795, "beta": 104.4}, "sites": [["Y", "8j", 0.2355, 0.3406, 0.7526], ["Te", "2a", 0, 0, 0], ["Te", "4i", 0.3761, 0, 0.6346], ["Se", "4h", 0, 0.2037, 0.5], ["S", "4g", 0, 0.2817, 0]], "relaxed_in": "r²SCAN+rVV10", "before_relaxation": {"source": "a calculated one, made by putting other elements into a structure from the Materials Project or the Crystallography Open Database and relaxing it with the learned potential PET-OMat", "space_group": "C2/m", "cell": {"a": 6.895, "b": 14.03, "c": 6.855, "beta": 104.17}, "sites": [["Y", "8j", 0.2355, 0.3401, 0.7536], ["Te", "2a", 0, 0, 0], ["Te", "4i", 0.3773, 0, 0.6365], ["Se", "4h", 0, 0.2047, 0.5], ["S", "4g", 0, 0.2801, 0]]}}, "values": {"formation_energy_eV_per_atom": -1.908, "energy_above_hull_meV_per_atom": 13, "cohesive_energy_eV_per_atom": 5.22, "band_gap_eV": 1.62, "gap_is_direct": false, "least_direct_gap_eV": 1.67, "density_g_per_cm3": 5.08, "volume_Å3_per_atom": 28.55, "magnetic_order": "none", "formation_energy_with_spin_orbit_eV_per_atom": -1.904, "band_gap_with_spin_orbit_eV": 1.55, "least_direct_gap_with_spin_orbit_eV": 1.59, "dimensions_of_bonding": 3, "is_polar": false, "nearest_neighbours_Å": {"Y–S": 2.73, "Te–Te": 2.79, "Y–Se": 2.79, "Y–Te": 3.08}, "neighbours": {"Y": "2 S at 2.73 and 2.74 Å, 2 Se at 2.79 and 2.86 Å and 3 Te (1 at 3.08, 1 at 3.26 and 1 at 3.38 Å) [distorted YS₂Se₂Te₃ pentagonal bipyramid]", "Te1": "4 Y at 3.08 Å", "Te2": "1 Te at 2.79 Å and 4 Y (2 at 3.26 and 2 at 3.38 Å)", "Se": "4 Y (2 at 2.79 and 2 at 2.86 Å)", "S": "4 Y (2 at 2.73 and 2 at 2.74 Å)"}, "lowest_mixture_of_other_formulas": [{"formula": "Y2Se2S", "space_group": "Cmcm", "share_of_atoms": 0.455, "formation_energy_eV_per_atom": -2.275, "structure_is_by_analogy": true}, {"formula": "Y4Te3S4", "space_group": "C2/m", "share_of_atoms": 0.25, "formation_energy_eV_per_atom": -1.995, "structure_is_by_analogy": true}, {"formula": "YTe3", "space_group": "Cmcm", "share_of_atoms": 0.182, "formation_energy_eV_per_atom": -1.081, "structure_is_from": "the Materials Project"}, {"formula": "Y2Te3", "space_group": "Fddd", "share_of_atoms": 0.114, "formation_energy_eV_per_atom": -1.685, "structure_is_from": "the Materials Project"}], "energy_above_that_mixture_meV_per_atom": 13}, "notes_on_the_results": {"notes": ["Through its 3 Te, 2 Se and 2 S, Y shares faces with 2 Y, edges with 6 Y, and corners with 3 Y.", "The formation energy is relative to hcp Y (ferromagnetic in r²SCAN+rVV10, unlike the real metal; the moments lower that metal by about 40 meV per Y atom), trigonal Te, trigonal Se and orthorhombic S₈.", "No moments survive from a start with parallel spins.", "The band gap is indirect, from a point near k = (0, 0.39, 0.5) to the zone-boundary point k = (0, 0, 0.5). At their nearest, the two edges' k-points lie 0.18 Å⁻¹ apart. The least direct gap lies at a point near k = (0, 0.17, 0.5). Here k is in the reciprocal axes of the conventional cell."]}, "run_times": {"relaxation_and_ground_state": ["The learned potential PET-MAD, first guess at the structure, which DFT may not use (11 atoms): 15 s on 4 vCPUs (AMD EPYC).", "r²SCAN+rVV10 single point, 2 runs (11 atoms): 10 s (3×3×3 k-mesh) and 25 s (36 k-points, spin-polarised) on 4 vCPUs (AMD EPYC).", "r²SCAN+rVV10 single point (11 atoms, 135 k-points): 10 s on 16 vCPUs (AMD EPYC).", "r²SCAN+rVV10 relaxation (11 atoms, 36 k-points, 6 steps): 13 s on 16 vCPUs (AMD EPYC).", "r²SCAN+rVV10 single point with band energies (11 atoms, 36 k-points, bands at 81 k-points): 11 s on 16 vCPUs (AMD EPYC).", "r²SCAN+rVV10 single point with band energies (11 atoms, 36 k-points, bands at 14 k-points): 12 s on 4 vCPUs (AMD EPYC).", "r²SCAN+rVV10+SOC single point with band energies (11 atoms, 3×3×3 k-mesh, bands at 13 k-points): 13 s on 16 vCPUs (AMD EPYC).", "Together these used 17 vCPU-minutes."]}}